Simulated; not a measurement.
{"formula": "NbIrPd", "space_group": "Cmcm", "property": "orbital make-up of the electronic states", "method": {"name": "r²SCAN, with Löwdin's projections of the states", "program": "our DFT code", "known_error": "In our tests on 61 crystals, our DFT code and VASP agreed within 0.05 eV on a centre and 1 point on a share nine times in ten, but another choice of orbitals often changes a share by 10 to 60% of itself, and typically moves a centre by 0.1 eV, or by 0.3 for an early metal's d and 0.7 for a metal's p."}, "notes": ["Our DFT code projects the states on free atoms' orbitals, made orthogonal by Löwdin's method, and our own script averages over energy, so counts and shares are approximate.", "A shell's centre is the mean energy of the middle 80% of its filled states, over all its element's atoms, and its marks are the means around their 10% and 90% points. Its count includes its share of the bonds, so a formally empty shell has one too.", "Energies are from the Fermi level, and states are counted down to −12 eV, or −17 for Nb 4d. A shell may have gaps between its marks, so its centre is a mean and needn't be a level. Weight in a distant band can pull a mark far out, and the centre too.", "Densities of states are of both spins, and are converged to about 5%, except beside narrow peaks and in dips. Those at the Fermi level are averaged over about 0.1 eV, so beside a steep edge they take in its tail.", "The rest of the states lies in shells that aren't named, such as most elements' outer s, or in no orbital, as between the atoms. Most metals' empty p shells aren't projected on, so their neighbours' counts and shares take in part of that weight.", "These states are calculated without spin–orbit coupling, which would split Ir 5d."], "caution": "The crystal's structure or ground state is in some doubt; see the notes after the results.", "structure": {"cell": {"a": 3.547, "b": 12.941, "c": 4.079}, "sites": [["Nb", "4c", 0, 0.095, 0.25], ["Ir", "4c", 0, 0.428, 0.25], ["Pd", "4c", 0, 0.7562, 0.25]], "relaxed_in": "r²SCAN", "starting_structure": "a calculated one from the Alexandria database"}, "values": {"filled_shells": {"Nb 4d": {"electrons_per_atom": 4.1, "centre_eV": -3.3, "lower_mark_eV": -5.8, "upper_mark_eV": -0.7}, "Ir 5d": {"electrons_per_atom": 7.9, "centre_eV": -3.33, "lower_mark_eV": -5.4, "upper_mark_eV": -1.0}, "Pd 4d": {"electrons_per_atom": 9.2, "centre_eV": -3.47, "lower_mark_eV": -5.3, "upper_mark_eV": -1.5}}, "states_at_the_fermi_level_per_eV_per_atom": 0.38, "mean_states_per_eV_per_atom_in_ranges_from_the_fermi_level": {"−1.5 to 0 eV": 0.81, "−0.3 to 0 eV": 0.41, "0 to 0.3 eV": 0.43, "0 to 1.5 eV": 0.72}, "shares_at_the_fermi_level_percent": {"Nb 4d": 42, "Ir 5d": 30, "Pd 4d": 11, "the rest": 17}, "states_at_the_fermi_level_per_eV_per_atom_of_its_element": {"Nb 4d": 0.48, "Ir 5d": 0.34, "Pd 4d": 0.13}}, "ground_state": {"method": "r²SCAN", "program": "our DFT code", "energy_above_hull_meV_per_atom": 72, "magnetic_order": "none"}, "notes_on_the_results": {"notes": ["Within 1.5 eV of the Fermi level the density of states, per eV and atom and averaged over about 0.1 eV, is highest (1.12) at the lower end of that range. Within 1.5 eV of the Fermi level it is lowest (0.37) at −0.05 eV.", "The remaining notes are on the crystal's structure and ground state.", "Started from a learned potential's guess instead, DFT relaxes the crystal into another form, with space group Cmcm and 15.51 Å³ per atom, which is 41 meV per atom lower, and which the energy above the hull doesn't count."]}, "run_times": {"this_property": ["Our DFT code, r²SCAN single point with density of states (6 atoms, 900 k-points, 5,776-point k-mesh for the density of states): 49 s on 16 vCPUs (Intel Xeon)."]}}